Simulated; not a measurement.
{"material": "amorphous Sb₁₉Ge₁₆Se₄₃Te₂₂", "nominal_atomic_percent": {"Ge": 16.0, "Sb": 19.0, "Se": 43.0, "Te": 22.0}, "how_its_cells_were_made": "A learned potential (a NEP) cooled 6 melts of about 100 atoms (starting temperature 1200 K) at 0.7 K/ps, under 0.3 GPa, and another, PET-MAD, annealed them. VASP, in r²SCAN+rVV10 without spin, then relaxed each glass's atoms and volume at 0 K. The melts were cooled under a load, which was chosen to bring six trial glasses near their measured densities. So fast a quench leaves more disorder than a real glass has, and the composition may really crystallise or unmix.", "cell": "Number 2 of 6. One cell's values scatter about the glass's.", "atoms_in_the_cell": {"Ge": 16, "Sb": 20, "Se": 44, "Te": 22}, "structure": {"method": "A learned potential's quench, last relaxed in r²SCAN+rVV10 by our DFT code.", "cubic_cell_side_angstrom": 14.976, "positions_angstrom": {"Ge": [[11.24, 9.65, 5.42], [5.71, 1.69, 14.37], [11.25, 6.05, 4.57], [2.46, 10.61, 7.76], [4.61, 14.55, 2.12], [13.98, 10.93, 2.88], [11.36, 0.59, 11.08], [12.83, 0.53, 14.65], [9.25, 13.93, 8.6], [8.94, 0.59, 13.65], [0.91, 2.83, 8.37], [12.34, 11.46, 14.42], [11.31, 2.51, 4.66], [3.62, 13.11, 10.01], [6.58, 11.52, 2.37], [8.14, 4.26, 5.23]], "Sb": [[4.75, 9.54, 13.92], [9.0, 3.72, 14.86], [12.75, 4.0, 0.58], [14.69, 0.1, 3.43], [8.31, 10.48, 7.0], [11.77, 14.41, 6.38], [14.81, 4.11, 11.39], [2.57, 6.82, 11.95], [9.75, 10.22, 1.68], [1.27, 3.54, 4.01], [10.2, 7.63, 8.78], [1.0, 7.5, 8.25], [11.12, 6.56, 12.47], [4.49, 5.56, 5.41], [2.66, 6.28, 1.62], [6.7, 14.48, 10.72], [5.58, 14.05, 5.23], [7.62, 7.97, 11.49], [2.57, 10.39, 3.75], [0.43, 13.91, 7.6]], "Se": [[8.02, 12.23, 9.6], [9.24, 13.81, 6.2], [6.65, 10.27, 12.23], [6.98, 2.79, 6.63], [1.85, 1.04, 7.13], [10.92, 10.58, 7.58], [12.81, 4.26, 4.09], [5.87, 11.49, 4.67], [6.66, 0.17, 3.14], [11.96, 4.01, 13.04], [11.57, 13.83, 9.21], [6.9, 14.61, 14.38], [10.0, 9.05, 10.98], [7.71, 8.2, 8.19], [9.06, 9.17, 4.74], [11.88, 13.45, 0.62], [0.96, 6.1, 3.56], [13.8, 2.58, 9.5], [0.36, 4.14, 0.2], [13.75, 9.96, 0.74], [6.55, 3.4, 0.78], [14.95, 1.09, 1.13], [3.64, 8.64, 2.06], [12.68, 7.74, 5.46], [10.0, 1.33, 0.63], [9.17, 2.8, 3.65], [11.46, 1.95, 6.96], [1.23, 13.31, 9.94], [8.54, 2.67, 12.5], [4.72, 12.37, 1.12], [2.21, 3.76, 10.16], [0.21, 12.85, 2.21], [0.44, 9.99, 8.84], [9.95, 5.27, 6.42], [10.27, 10.35, 14.09], [3.27, 14.44, 4.06], [8.66, 12.58, 2.06], [12.03, 11.53, 4.1], [2.19, 12.5, 6.33], [9.95, 13.95, 12.32], [6.82, 5.94, 4.24], [4.88, 14.76, 8.86], [0.23, 9.38, 4.13], [8.35, 1.01, 9.34]], "Te": [[5.35, 2.31, 11.83], [13.55, 11.78, 12.14], [9.87, 5.24, 10.3], [3.67, 7.17, 9.24], [3.69, 13.59, 12.55], [10.07, 6.57, 2.31], [4.44, 10.73, 9.41], [3.28, 8.83, 6.04], [12.55, 6.78, 1.03], [2.13, 9.49, 12.63], [2.8, 1.19, 11.71], [5.45, 4.48, 7.83], [14.35, 6.81, 10.56], [1.05, 4.69, 6.58], [13.78, 14.51, 12.24], [4.05, 3.32, 3.82], [11.76, 0.23, 3.44], [0.62, 6.68, 14.57], [4.97, 6.75, 13.56], [3.41, 1.13, 0.43], [7.11, 9.14, 1.45], [8.68, 6.81, 13.95]]}}, "density": {"method": "The volume that VASP's r²SCAN+rVV10 gave after the learned potential's quench.", "known_error": "It was about 4% under the measured density in 32 chalcogenide glasses and films.", "g_per_cm3": 4.88}, "thermal_conductivity": {"method": "Calculated by the harmonic theory of Allen and Feldman, in r²SCAN+rVV10 without spin, by our plane-wave PAW DFT code. That relaxed the cell's atoms again at its volume, to 0.003 eV/Å, and found its force constants by perturbation theory, at 300 eV and Γ. They were interpolated to 4×4×4 wavevectors, with the long-ranged forces of the Born charges. A mode's diffusivity sums its couplings to the others by the heat flux, and we gave that sum's delta function a Gaussian's standard deviation of 0.33 meV, which is four spacings of the lower half of the modes. The modes have Bose–Einstein statistics, and the structure is frozen at every temperature. Anharmonicity, the long free paths of sound waves, any electrons' heat and a film's interfaces are left out.", "known_error": "It usually reads low, and it failed its check on changes. For about 35 chalcogenide glasses and films at room temperature, it gave a median of about 0.75 of the measured value, and 0.6 to 1.15 for eight in ten. Most bulk selenides read about 0.7, as did Ge₂Sb₂Te₅, the best-measured film, while one laboratory's films and two Te-rich glasses mostly read high. It followed the changes among bulk Ge–Ga–Se glasses, but among like tellurides it did worse than assuming none. Other temperatures are unchecked, and many such glasses soften or crystallise below 600 K.", "at_300_k_w_per_m_k": 0.124, "along_x_y_and_z_at_300_k_w_per_m_k": [0.104, 0.137, 0.13], "by_temperature_w_per_m_k": {"100 K": 0.114, "150 K": 0.12, "200 K": 0.122, "250 K": 0.123, "300 K": 0.124, "400 K": 0.124, "500 K": 0.124, "600 K": 0.125}}, "dielectric_response": {"method": "Perturbation theory in r²SCAN+rVV10 by our DFT code, on one shifted k-point, with the ions' part from the harmonic modes at Γ. One soft mode can dominate that part in a cell.", "known_error": "These weren't checked against measurements, and defect levels in a quenched cell's gap can inflate them. In 99 chalcogenide cells the electronic constant was a median 6% above that of a method in VASP, and the static one 9%.", "electronic_dielectric_constant": 9.29, "static_dielectric_constant": 17.4, "mean_born_charges_e": {"Ge": 2.37, "Sb": 2.79, "Se": -1.7, "Te": -0.87}}, "run_times": ["r²SCAN+rVV10 relaxation, perturbation theory with a field and Allen–Feldman sums in our DFT code (102 atoms): 3,011 s on 16 vCPUs (AMD EPYC)."]}